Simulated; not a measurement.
{"formula": "Co2Pd6Cu", "space_group": "Fmmm", "property": "relaxed structure and formation energy", "method": {"name": "r²SCAN", "program": "dft", "known_error": "On magnetic metals in our tests, it missed measured formation enthalpies by 0.08 eV per atom and volumes by 2% on average. Its competing phases and elements may have used any of our builds. Put on one zero, their energies agreed within 0.13 meV per atom in nine of ten, but about one magnetic run in fifty ended in another state."}, "notes": ["A learned potential took the relaxation's first steps, and DFT finished it. No distortion of lower symmetry was looked for, except any that an order of spins or orbitals brings, so the crystal may be unstable against one.", "The hull is built from a list of measured and predicted phases of these elements, in the same method. Most of those were relaxed by a learned potential and then loosely by DFT, which in a few left the potential's cell as it was.", "In our tests the cohesive energies of 22 transition metals missed by 0.4 eV per atom on average, and a compound carries its elements' errors in proportion.", "The states at the Fermi level are averaged over about 0.1 eV.", "A label such as Pd1 counts that element's sites, in the structure's order.", "The formation energy is relative to ferromagnetic fcc Co (lower in r²SCAN than its usual form), fcc Pd (ferromagnetic in r²SCAN, unlike the real metal; the moments lower that metal by about 10 meV per Pd atom) and fcc Cu.", "Our list of phases has no other structure of this formula, so none was compared.", "r²SCAN puts the magnetic metals Cr, Fe and Co too low in energy beside many of their compounds, so one that has been made can seem unstable, most of all where that element is among its competing phases. In our tests, the formation energies of CoSb, Co₂P, Zr₂Co, HfCo₂, FeGe, FeSi and Cr₃Si lay about 0.1 to 0.2 eV per atom above measured ones, but those of Pt's alloys with Cr or Fe (CrPt₃, FePt, FePt₃ and Fe₃Pt) lay about as far below.", "r²SCAN can give a metal moments that are too large, or that the real one lacks, and can choose the wrong order."], "structure": {"cell": {"a": 3.877, "b": 11.151, "c": 11.578}, "sites": [["Co", "8i", 0, 0, 0.3344], ["Pd", "8h", 0, 0.3416, 0], ["Pd", "16m", 0, 0.1573, 0.1672], ["Cu", "4a", 0, 0, 0]], "relaxed_in": "r²SCAN", "before_relaxation": {"source": "a calculated one from the Alexandria database", "space_group": "Fmmm", "cell": {"a": 3.879, "b": 11.239, "c": 11.739}, "sites": [["Co", "8i", 0, 0, 0.3253], ["Pd", "8h", 0, 0.344, 0], ["Pd", "16m", 0, 0.1585, 0.1661], ["Cu", "4a", 0, 0, 0]]}}, "values": {"formation_energy_eV_per_atom": -0.041, "energy_above_hull_meV_per_atom": 5, "cohesive_energy_eV_per_atom": 4.26, "band_gap_eV": 0.0, "states_at_fermi_level_per_eV_per_atom": 0.5, "unenhanced_sommerfeld_coefficient_mJ_per_K2_per_mol_of_atoms": 1.19, "density_g_per_cm3": 10.88, "volume_Å3_per_atom": 13.91, "magnetic_order": "ferromagnetic", "kind_of_order_is_decided_in_this_method": true, "net_moment_μB_per_formula_unit": 5.82, "dimensions_of_bonding": 3, "is_polar": false, "nearest_neighbours_Å": {"Co–Pd": 2.61, "Pd–Cu": 2.61}, "neighbours": {"Co": "8 Pd at 2.61 Å, 2 Cu at 2.73 Å and 2 Co at 2.75 Å [cuboctahedron]", "Pd1": "2 Co at 2.61 Å, 2 Cu at 2.62 Å and 8 Pd (4 at 2.74 and 4 at 2.82 Å) [cuboctahedron]", "Pd2": "3 Co at 2.61 Å, 1 Cu at 2.61 Å and 8 Pd at 2.73 to 2.83 Å [cuboctahedron]", "Cu": "8 Pd (4 at 2.61 and 4 at 2.62 Å) and 4 Co at 2.73 Å [cuboctahedron]"}, "shortest_distances_of_other_pairs_Å": {"Cu–Cu": 3.88}, "lowest_mixture_of_other_formulas": [{"formula": "CoPd2", "space_group": "I4/mmm", "share_of_atoms": 0.611, "formation_energy_eV_per_atom": -0.025, "structure_is_from": "Alexandria"}, {"formula": "PdCu", "space_group": "Pm-3m", "share_of_atoms": 0.222, "formation_energy_eV_per_atom": -0.124, "structure_is_from": "the Materials Project"}, {"formula": "CoPd8", "space_group": "I4/mmm", "share_of_atoms": 0.167, "formation_energy_eV_per_atom": -0.021, "structure_is_from": "OQMD"}], "energy_above_that_mixture_meV_per_atom": 5}, "run_times": {"relaxation_and_ground_state": ["The learned potential PET-OMat, first guess at the structure, which DFT may not use (9 atoms): 7 s on 4 vCPUs (Intel Xeon).", "r²SCAN single point, 6 runs (9 atoms): from 15 s (375 k-points, light settings) to 50 s (375 k-points, spin-polarised, light settings) on 4 vCPUs (AMD EPYC), summing to 3.0 min.", "r²SCAN single point, 13 runs (spin-polarised): from 15 s (18 atoms, 180 k-points, light settings) to 97 s (36 atoms, 324 k-points) on 16 vCPUs (AMD EPYC), summing to 8.4 min.", "r²SCAN relaxation, 4 runs (spin-polarised): from 23 s (9 atoms, 375 k-points, 6 steps) to 2.9 min (36 atoms, 324 k-points, 5 steps) on 16 vCPUs (AMD EPYC), summing to 5.0 min.", "r²SCAN single point with band energies (9 atoms, 1,296 k-points, bands at 259 k-points, spin-polarised): 54 s on 16 vCPUs (AMD EPYC).", "Together these used 4.0 vCPU-hours."]}}